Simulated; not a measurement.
{"series": "Permittivity and gap: Ruddlesden–Popper Srₙ₊₁TiₙO₃ₙ₊₁, as a (001) film at −1% biaxial strain", "what_changes": "n", "about": "These values are gathered from the members' own records, and the series may have further members that aren't given here. A pair of members is compared in the methods that have both. The methods disagree on it if two put it in opposite orders, each by more than any stated margin, and it's otherwise too close to tell if one is within that margin. Signs are counted likewise. A percentage is null where the mean size is within the margin. Agreement between methods doesn't show that they're right.", "quantities": [{"quantity": "1000 over the static permittivity normal to the film", "methods_and_checks": [{"for": ["1", "2", "3", "4"], "about": "DFT in VASP at 0 K, in small ordered cells, from structures that the learned potential PET-MAD proposed. Each functional has its own relaxations. A ferroelectric cell's permittivity is that of one frozen domain. So a dopant or strain that makes it more polar can lower it here, and yet raise it at room temperature, by bringing the Curie point nearer. No such permittivity has a check against measurements. Of the checks against measurements that bear on such cells, r²SCAN+rVV10 passed 2 and missed 3, as the members' records say."}, {"for": ["∞, the perovskite"], "about": "DFT in VASP at 0 K, in small ordered cells, from structures that the learned potential PET-MAD proposed. Each functional has its own relaxations. A ferroelectric cell's permittivity is that of one frozen domain. So a dopant or strain that makes it more polar can lower it here, and yet raise it at room temperature, by bringing the Curie point nearer. No such permittivity has a check against measurements. Of the checks against measurements that bear on such cells, r²SCAN+rVV10 passed 2 and missed 3, as the members' records say. Undoped SrTiO₃ is slightly ferroelectric here in r²SCAN+rVV10 and PBEsol, but not in the LDA, so a change that undoes this can raise its permittivity. The real crystal isn't polar even when cold, because of its ions' quantum motion, which is left out here."}], "members": [{"member": "1", "r²SCAN+rVV10": 49.7, "PBEsol": 47.1, "LDA": 50.4}, {"member": "2", "note": "Its own record lists a doubt.", "r²SCAN+rVV10": 32.5, "PBEsol": 30.6, "LDA": 33.5}, {"member": "3", "r²SCAN+rVV10": 23.3, "PBEsol": 21.9, "LDA": 25.0}, {"member": "4", "r²SCAN+rVV10": 17.5, "PBEsol": 16.2, "LDA": 19.3}, {"member": "∞, the perovskite", "note": "By formal charges, its ions' shifts give a polarisation in µC/cm² of 10.7 in r²SCAN+rVV10, 11.6 in PBEsol and 3.9 in the LDA. Its own record lists a doubt.", "r²SCAN+rVV10": 9.1, "PBEsol": 10.2, "LDA": 1.4}], "agreement": {"margin": 0.5, "all methods": {"on_each_member's_sign": {"agree": 5, "disagree": 0}, "on_each_pair's_order": {"agree": 10, "disagree": 0}}, "PBEsol against r²SCAN+rVV10": {"on_each_member's_sign": {"agree": 5, "disagree": 0}, "on_each_pair's_order": {"agree": 10, "disagree": 0}, "mean_difference": -1.22, "mean_absolute_difference_as_percent_of_the_mean_size": 6.3, "mean_absolute_difference_in_changes_between_members_as_percent_of_their_mean_size": 8.3}, "LDA against r²SCAN+rVV10": {"on_each_member's_sign": {"agree": 5, "disagree": 0}, "on_each_pair's_order": {"agree": 10, "disagree": 0}, "mean_difference": -0.5, "mean_absolute_difference_as_percent_of_the_mean_size": 9.8, "mean_absolute_difference_in_changes_between_members_as_percent_of_their_mean_size": 20.8}}}, {"quantity": "1000 over the mean static permittivity", "methods_and_checks": [{"for": ["1", "2", "3", "4"], "about": "DFT in VASP at 0 K, in small ordered cells, from structures that the learned potential PET-MAD proposed. Each functional has its own relaxations. A ferroelectric cell's permittivity is that of one frozen domain. So a dopant or strain that makes it more polar can lower it here, and yet raise it at room temperature, by bringing the Curie point nearer. No such permittivity has a check against measurements. Of the checks against measurements that bear on such cells, r²SCAN+rVV10 passed 2 and missed 3, as the members' records say."}, {"for": ["∞, the perovskite"], "about": "DFT in VASP at 0 K, in small ordered cells, from structures that the learned potential PET-MAD proposed. Each functional has its own relaxations. A ferroelectric cell's permittivity is that of one frozen domain. So a dopant or strain that makes it more polar can lower it here, and yet raise it at room temperature, by bringing the Curie point nearer. No such permittivity has a check against measurements. Of the checks against measurements that bear on such cells, r²SCAN+rVV10 passed 2 and missed 3, as the members' records say. Undoped SrTiO₃ is slightly ferroelectric here in r²SCAN+rVV10 and PBEsol, but not in the LDA, so a change that undoes this can raise its permittivity. The real crystal isn't polar even when cold, because of its ions' quantum motion, which is left out here."}], "members": [{"member": "1", "r²SCAN+rVV10": 24.5, "PBEsol": 21.2, "LDA": 24.9}, {"member": "2", "note": "Its own record lists a doubt.", "r²SCAN+rVV10": 15.6, "PBEsol": 13.0, "LDA": 16.2}, {"member": "3", "r²SCAN+rVV10": 10.8, "PBEsol": 8.2, "LDA": 12.0}, {"member": "4", "r²SCAN+rVV10": 8.6, "PBEsol": 6.3, "LDA": 10.4}, {"member": "∞, the perovskite", "note": "By formal charges, its ions' shifts give a polarisation in µC/cm² of 10.7 in r²SCAN+rVV10, 11.6 in PBEsol and 3.9 in the LDA. Its own record lists a doubt.", "r²SCAN+rVV10": 5.2, "PBEsol": 3.4, "LDA": 2.7}], "agreement": {"margin": 0.4, "all methods": {"on_each_member's_sign": {"agree": 5, "disagree": 0}, "on_each_pair's_order": {"agree": 10, "disagree": 0}}, "PBEsol against r²SCAN+rVV10": {"on_each_member's_sign": {"agree": 5, "disagree": 0}, "on_each_pair's_order": {"agree": 10, "disagree": 0}, "mean_difference": -2.52, "mean_absolute_difference_as_percent_of_the_mean_size": 19.5, "mean_absolute_difference_in_changes_between_members_as_percent_of_their_mean_size": 7.2}, "LDA against r²SCAN+rVV10": {"on_each_member's_sign": {"agree": 5, "disagree": 0}, "on_each_pair's_order": {"agree": 10, "disagree": 0}, "mean_difference": 0.3, "mean_absolute_difference_as_percent_of_the_mean_size": 10.0, "mean_absolute_difference_in_changes_between_members_as_percent_of_their_mean_size": 20.6}}}, {"quantity": "the permittivity between fields of ±1 MV/cm normal to the film", "methods_and_checks": ["DFT in VASP at 0 K, in small ordered cells, from structures that the learned potential PET-MAD proposed. Each functional has its own relaxations. Of the checks against measurements that bear on such cells, r²SCAN+rVV10 passed none and missed 1, as the members' records say."], "members": [{"member": "1", "r²SCAN+rVV10": 20.1, "PBEsol": 21.2, "LDA": 19.8}, {"member": "2", "note": "Its own record lists a doubt.", "r²SCAN+rVV10": 30.8, "PBEsol": 32.7, "LDA": 29.8}, {"member": "3", "r²SCAN+rVV10": 42.7, "PBEsol": 45.6, "LDA": 39.9}, {"member": "4", "r²SCAN+rVV10": 56.5, "PBEsol": 61.1, "LDA": 51.5}, {"member": "∞, the perovskite", "note": "The field switches it in every functional. Its own record lists a doubt.", "r²SCAN+rVV10": 273.0, "PBEsol": 281.0, "LDA": 223.0}], "agreement": {"margin": 6.7, "all methods": {"on_each_member's_sign": {"agree": 5, "disagree": 0}, "on_each_pair's_order": {"agree": 10, "disagree": 0}}, "PBEsol against r²SCAN+rVV10": {"on_each_member's_sign": {"agree": 5, "disagree": 0}, "on_each_pair's_order": {"agree": 10, "disagree": 0}, "mean_difference": 3.7, "mean_absolute_difference_as_percent_of_the_mean_size": 4.4, "mean_absolute_difference_in_changes_between_members_as_percent_of_their_mean_size": 3.1}, "LDA against r²SCAN+rVV10": {"on_each_member's_sign": {"agree": 5, "disagree": 0}, "on_each_pair's_order": {"agree": 10, "disagree": 0}, "mean_difference": -11.8, "mean_absolute_difference_as_percent_of_the_mean_size": 14.0, "mean_absolute_difference_in_changes_between_members_as_percent_of_their_mean_size": 19.5}}}, {"quantity": "the gap, in eV", "methods_and_checks": ["DFT in VASP at 0 K, in small ordered cells, from structures that the learned potential PET-MAD proposed. Each functional has its own relaxations, but for the hybrids and any G₀W₀, which are on the r²SCAN+rVV10 structures. Of the checks against measurements that bear on such cells, HSE06 passed 1 and missed none, as the members' records say."], "members": [{"member": "1", "r²SCAN+rVV10": 2.5, "PBEsol": 2.06, "LDA": 2.06, "HSE06": 3.62, "dielectric-dependent hybrid": 3.88, "G₀W₀": 4.29}, {"member": "2", "note": "Its own record lists a doubt.", "r²SCAN+rVV10": 2.42, "PBEsol": 1.98, "LDA": 1.98, "HSE06": 3.54, "dielectric-dependent hybrid": 3.66}, {"member": "3", "r²SCAN+rVV10": 2.37, "PBEsol": 1.95, "LDA": 1.96, "HSE06": 3.49, "dielectric-dependent hybrid": 3.55}, {"member": "4", "r²SCAN+rVV10": 2.32, "PBEsol": 1.92, "LDA": 1.93, "HSE06": 3.46, "dielectric-dependent hybrid": 3.47}, {"member": "∞, the perovskite", "note": "Its own record lists a doubt.", "r²SCAN+rVV10": 2.47, "PBEsol": 2.09, "LDA": 2.06, "HSE06": 3.6, "dielectric-dependent hybrid": 3.53}], "agreement": {"margin": 0.02, "all methods": {"on_each_member's_sign": {"agree": 5, "disagree": 0}, "on_each_pair's_order": {"agree": 6, "disagree": 2, "too_close_to_tell": 2}}, "PBEsol against r²SCAN+rVV10": {"on_each_member's_sign": {"agree": 5, "disagree": 0}, "on_each_pair's_order": {"agree": 9, "disagree": 1}, "mean_difference": -0.416, "mean_absolute_difference_as_percent_of_the_mean_size": 17.2, "mean_absolute_difference_in_changes_between_members_as_percent_of_their_mean_size": 34.8}, "LDA against r²SCAN+rVV10": {"on_each_member's_sign": {"agree": 5, "disagree": 0}, "on_each_pair's_order": {"agree": 8, "disagree": 0, "too_close_to_tell": 2}, "mean_difference": -0.418, "mean_absolute_difference_as_percent_of_the_mean_size": 17.3, "mean_absolute_difference_in_changes_between_members_as_percent_of_their_mean_size": 28.3}, "HSE06 against r²SCAN+rVV10": {"on_each_member's_sign": {"agree": 5, "disagree": 0}, "on_each_pair's_order": {"agree": 9, "disagree": 0, "too_close_to_tell": 1}, "mean_difference": 1.13, "mean_absolute_difference_as_percent_of_the_mean_size": 46.6, "mean_absolute_difference_in_changes_between_members_as_percent_of_their_mean_size": 10.9}, "dielectric-dependent hybrid against r²SCAN+rVV10": {"on_each_member's_sign": {"agree": 5, "disagree": 0}, "on_each_pair's_order": {"agree": 8, "disagree": 1, "too_close_to_tell": 1}, "mean_difference": 1.2, "mean_absolute_difference_as_percent_of_the_mean_size": 49.8, "mean_absolute_difference_in_changes_between_members_as_percent_of_their_mean_size": 158.7}}}]}